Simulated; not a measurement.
{"formula": "RaBrF", "space_group": "P4/nmm", "property": "relaxed structure and formation energy", "method": {"name": "r²SCAN+rVV10", "program": "dft", "known_error": "On compounds with a large volume per atom in our tests, it missed measured formation enthalpies by 0.06 eV per atom and volumes by 1.7% on average."}, "notes": ["A learned potential took the relaxation's first steps, and DFT finished it. No distortion of lower symmetry was looked for, except any that an order of spins or orbitals brings, so the crystal may be unstable against one.", "The values with spin–orbit coupling rest on a further run, with no atom moved. All the others leave it out.", "The hull is built from a list of measured and predicted phases of these elements, in the same method. Most of those were relaxed by a learned potential and then loosely by DFT, which in a few left the potential's cell as it was.", "The formation energy is relative to bcc Ra, solid Br₂ and F₂ molecules.", "Our list of phases has no other structure of this formula, so none was compared.", "Nearly all the compounds of Ra from which the hull is built are copies of like elements' compounds, so a missing competing phase is likelier than usual.", "Radium has no stable isotope, so this crystal is radioactive.", "The gap of a halide in r²SCAN+rVV10 is typically 25 to 35% too narrow, by our tests.", "With spin–orbit coupling a gap in r²SCAN+rVV10 is usually too narrow, so it needn't be nearer the real one than the gap without."], "structure": {"origin_choice": 2, "cell": {"a": 4.645, "c": 7.5}, "sites": [["Ra", "2c", 0.25, 0.25, 0.1925], ["Br", "2c", 0.25, 0.25, 0.6537], ["F", "2a", 0.75, 0.25, 0]], "relaxed_in": "r²SCAN+rVV10", "before_relaxation": {"source": "a guess, made by putting other elements into another crystal's structure, with its cell estimated from like compounds, by learned potentials and a fit to DFT's volumes", "space_group": "P4/nmm", "origin_choice": 2, "cell": {"a": 4.702, "c": 7.726}, "sites": [["Ra", "2c", 0.25, 0.25, 0.1936], ["Br", "2c", 0.25, 0.25, 0.6504], ["F", "2a", 0.75, 0.25, 0]]}}, "values": {"formation_energy_eV_per_atom": -3.401, "energy_above_hull_meV_per_atom": 0, "cohesive_energy_eV_per_atom": 4.75, "band_gap_eV": 5.55, "gap_is_direct": true, "least_direct_gap_eV": 5.55, "density_g_per_cm3": 6.67, "volume_Å3_per_atom": 26.97, "magnetic_order": "none", "formation_energy_with_spin_orbit_eV_per_atom": -3.397, "band_gap_with_spin_orbit_eV": 5.34, "least_direct_gap_with_spin_orbit_eV": 5.34, "dimensions_of_bonding": 3, "is_polar": false, "nearest_neighbours_Å": {"Ra–F": 2.73, "Ra–Br": 3.46}, "neighbours": {"Ra": "4 F at 2.73 Å and 5 Br (1 at 3.46 and 4 at 3.48 Å) [1 more Br at 4.04 Å]", "Br": "5 Ra (1 at 3.46 and 4 at 3.48 Å)", "F": "4 Ra at 2.73 Å"}, "lowest_mixture_of_other_formulas": [{"formula": "Ra7Br2F12", "space_group": "P-6", "share_of_atoms": 0.583, "formation_energy_eV_per_atom": -3.915, "structure_is_by_analogy": true}, {"formula": "RaBr2", "space_group": "Pnma", "share_of_atoms": 0.417, "formation_energy_eV_per_atom": -2.511, "structure_is_by_analogy": true}], "energy_above_that_mixture_meV_per_atom": -72}, "notes_on_the_results": {"notes": ["Through its 5 Br and 4 F, Ra shares faces with 4 Ra, edges with 8 Ra, and corners with 4 Ra.", "The relaxed crystal is itself among the listed phases, one built by analogy with a form of BaBrF.", "No moments survive from a start with parallel spins.", "The band gap is direct, at Γ."]}, "run_times": {"relaxation_and_ground_state": ["The learned potential PET-MAD, first guess at the structure, which DFT may not use (6 atoms): 12 s on 4 vCPUs (Intel Xeon).", "r²SCAN+rVV10 single point, 3 runs (6 atoms): from 10 s (36 k-points) to 55 s (75 k-points, spin-polarised) on 4 vCPUs (Intel Xeon), summing to 84 s.", "r²SCAN+rVV10 relaxation (6 atoms, 75 k-points, 7 steps): 1.8 min on 4 vCPUs (Intel Xeon).", "r²SCAN+rVV10 single point with band energies, 2 runs (6 atoms, 75 k-points): 20 s (bands at 3 k-points) and 35 s (bands at 63 k-points) on 4 vCPUs (Intel Xeon).", "r²SCAN+rVV10+SOC single point with band energies (6 atoms, 36 k-points, bands at 10 k-points): 69 s on 4 vCPUs (Intel Xeon).", "r²SCAN+rVV10+SOC single point with band energies (6 atoms, 36 k-points, with a search for the band edges over many further k-points): 69 s on 16 vCPUs (Intel Xeon).", "Together these used 40 vCPU-minutes."]}}